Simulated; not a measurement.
{"series": "The ions of ZrHₙ, in the gas", "what_changes": "the number of H ligands, n", "about": "These values are gathered from the members' own records, and the series may have further members that aren't given here. A pair of members is compared in the methods that have both. The methods disagree on it if two put it in opposite orders, each by more than any stated margin, and it's otherwise too close to tell if one is within that margin. Signs are counted likewise. A percentage is null where the mean size is within the margin. Agreement between methods doesn't show that they're right.", "quantities": [{"quantity": "the vertical ionisation energy, in eV", "methods_and_checks": ["Single points in PySCF, in a triple-zeta basis with diffuse functions (quadruple zeta for CCSD(T)), on ωB97X-D3(BJ) structures, with a shared spin–orbit shift and, unless the value is vertical, zero-point energy. A member may never have been made. The check that follows covers only the members that are marked as within it. On 24 measured vertical ionisation energies of transition metals' compounds (d⁰ and d¹⁰ halides and oxides, metallocenes and two carbonyls), ωB97M-V is off by a mean of 0.22 eV (2.3%), which passes the limit of 5% that was set beforehand, as do its trends."], "members": [{"member": "ZrH", "note": "The doublet of ZrH lies too close to its quartet to be sure of its spin.", "ωB97M-V": 6.43, "PBE0-D3(BJ)": 6.67, "r²SCAN-D4": 6.81, "B2GP-PLYP-D3(BJ)": 6.52, "CCSD(T)": 6.56}, {"member": "ZrH2", "ωB97M-V": 6.93, "PBE0-D3(BJ)": 7.09, "r²SCAN-D4": 7.21, "B2GP-PLYP-D3(BJ)": 7.02, "CCSD(T)": 7.02}, {"member": "ZrH3", "ωB97M-V": 7.65, "PBE0-D3(BJ)": 7.68, "r²SCAN-D4": 7.7, "B2GP-PLYP-D3(BJ)": 7.7, "CCSD(T)": 7.66}, {"member": "ZrH4", "ωB97M-V": 10.98, "PBE0-D3(BJ)": 10.7, "r²SCAN-D4": 10.56, "B2GP-PLYP-D3(BJ)": 10.98, "CCSD(T)": 11.02}], "agreement": {"margin": 0.05, "all methods": {"on_each_member's_sign": {"agree": 4, "disagree": 0}, "on_each_pair's_order": {"agree": 6, "disagree": 0}}, "PBE0-D3(BJ) against ωB97M-V": {"on_each_member's_sign": {"agree": 4, "disagree": 0}, "on_each_pair's_order": {"agree": 6, "disagree": 0}, "mean_difference": 0.0375, "mean_absolute_difference_as_percent_of_the_mean_size": 2.2, "mean_absolute_difference_in_changes_between_members_as_percent_of_their_mean_size": 11.8}, "r²SCAN-D4 against ωB97M-V": {"on_each_member's_sign": {"agree": 4, "disagree": 0}, "on_each_pair's_order": {"agree": 6, "disagree": 0}, "mean_difference": 0.0725, "mean_absolute_difference_as_percent_of_the_mean_size": 3.5, "mean_absolute_difference_in_changes_between_members_as_percent_of_their_mean_size": 18.3}, "B2GP-PLYP-D3(BJ) against ωB97M-V": {"on_each_member's_sign": {"agree": 4, "disagree": 0}, "on_each_pair's_order": {"agree": 6, "disagree": 0}, "mean_difference": 0.0575, "mean_absolute_difference_as_percent_of_the_mean_size": 0.7, "mean_absolute_difference_in_changes_between_members_as_percent_of_their_mean_size": 2.2}, "CCSD(T) against ωB97M-V": {"on_each_member's_sign": {"agree": 4, "disagree": 0}, "on_each_pair's_order": {"agree": 6, "disagree": 0}, "mean_difference": 0.0675, "mean_absolute_difference_as_percent_of_the_mean_size": 0.8, "mean_absolute_difference_in_changes_between_members_as_percent_of_their_mean_size": 2.9}}}, {"quantity": "the adiabatic ionisation energy, in eV", "methods_and_checks": ["Single points in PySCF, in a triple-zeta basis with diffuse functions (quadruple zeta for CCSD(T)), on ωB97X-D3(BJ) structures, with a shared spin–orbit shift and, unless the value is vertical, zero-point energy. A member may never have been made. Each ion has the lowest form that any start reached. Other isomers weren't searched for, and may lie lower. The check that follows covers only the members that are marked as within it. On 23 measured adiabatic ionisation energies of transition metals' compounds (small oxides, carbonyls, Cp compounds and three monofluorides), ωB97M-V is off by a mean of 0.22 eV (2.9%), which passes the limit of 5% that was set beforehand, as do its trends."], "members": [{"member": "ZrH", "note": "The doublet of ZrH lies too close to its quartet to be sure of its spin.", "ωB97M-V": 6.42, "PBE0-D3(BJ)": 6.66, "r²SCAN-D4": 6.8, "B2GP-PLYP-D3(BJ)": 6.51, "CCSD(T)": 6.56}, {"member": "ZrH2", "ωB97M-V": 6.87, "PBE0-D3(BJ)": 7.03, "r²SCAN-D4": 7.15, "B2GP-PLYP-D3(BJ)": 6.96, "CCSD(T)": 6.97}, {"member": "ZrH3", "ωB97M-V": 7.41, "PBE0-D3(BJ)": 7.46, "r²SCAN-D4": 7.51, "B2GP-PLYP-D3(BJ)": 7.44, "CCSD(T)": 7.42}, {"member": "ZrH4", "note": "ZrH4⁺ has 1 new H–H contact at a bonding distance (0.82 Å). So this value isn't comparable with an intact ion's.", "ωB97M-V": 8.24, "PBE0-D3(BJ)": 8.09, "r²SCAN-D4": 8.18, "B2GP-PLYP-D3(BJ)": 8.27, "CCSD(T)": 8.33}], "agreement": {"margin": 0.05, "all methods": {"on_each_member's_sign": {"agree": 4, "disagree": 0}, "on_each_pair's_order": {"agree": 6, "disagree": 0}}, "PBE0-D3(BJ) against ωB97M-V": {"on_each_member's_sign": {"agree": 4, "disagree": 0}, "on_each_pair's_order": {"agree": 6, "disagree": 0}, "mean_difference": 0.075, "mean_absolute_difference_as_percent_of_the_mean_size": 2.1, "mean_absolute_difference_in_changes_between_members_as_percent_of_their_mean_size": 21.3}, "r²SCAN-D4 against ωB97M-V": {"on_each_member's_sign": {"agree": 4, "disagree": 0}, "on_each_pair's_order": {"agree": 6, "disagree": 0}, "mean_difference": 0.175, "mean_absolute_difference_as_percent_of_the_mean_size": 2.8, "mean_absolute_difference_in_changes_between_members_as_percent_of_their_mean_size": 25.0}, "B2GP-PLYP-D3(BJ) against ωB97M-V": {"on_each_member's_sign": {"agree": 4, "disagree": 0}, "on_each_pair's_order": {"agree": 6, "disagree": 0}, "mean_difference": 0.06, "mean_absolute_difference_as_percent_of_the_mean_size": 0.8, "mean_absolute_difference_in_changes_between_members_as_percent_of_their_mean_size": 4.0}, "CCSD(T) against ωB97M-V": {"on_each_member's_sign": {"agree": 4, "disagree": 0}, "on_each_pair's_order": {"agree": 6, "disagree": 0}, "mean_difference": 0.085, "mean_absolute_difference_as_percent_of_the_mean_size": 1.2, "mean_absolute_difference_in_changes_between_members_as_percent_of_their_mean_size": 6.7}}}, {"quantity": "the adiabatic electron affinity, in eV", "methods_and_checks": ["Single points in PySCF, in a triple-zeta basis with diffuse functions (quadruple zeta for CCSD(T)), on ωB97X-D3(BJ) structures, with a shared spin–orbit shift and, unless the value is vertical, zero-point energy. A member may never have been made. Each ion has the lowest form that any start reached. Other isomers weren't searched for, and may lie lower. The check that follows covers only the members that are marked as within it. On 36 measured adiabatic electron affinities of transition metals' compounds (mostly oxides and carbonyls, with only two halides), ωB97M-V is off by a mean of 0.20 eV (9.8%), which passes the limit of 12% that was set beforehand, as do its trends."], "members": [{"member": "ZrH", "note": "It's within the check. The doublet of ZrH lies too close to its quartet to be sure of its spin. In the reference determinant of B2GP-PLYP-D3(BJ), ZrH⁻ is a mixture of spins (⟨S²⟩ is 2.27, against 2.00 for a pure triplet), which makes B2GP-PLYP-D3(BJ) less sure.", "ωB97M-V": 0.76, "PBE0-D3(BJ)": 0.62, "r²SCAN-D4": 0.61, "B2GP-PLYP-D3(BJ)": 0.69, "CCSD(T)": 0.94}, {"member": "ZrH2", "note": "It's within the check. In the reference determinant of B2GP-PLYP-D3(BJ), ZrH2⁻ is a mixture of spins (⟨S²⟩ is 1.32, against 0.75 for a pure doublet), which makes B2GP-PLYP-D3(BJ) less sure.", "ωB97M-V": 0.7, "PBE0-D3(BJ)": 0.61, "r²SCAN-D4": 0.63, "B2GP-PLYP-D3(BJ)": 0.58, "CCSD(T)": 0.86}, {"member": "ZrH3", "note": "It's within the check. The singlet of ZrH3⁻ lies too close to its triplet to be sure of its spin.", "ωB97M-V": 0.72, "PBE0-D3(BJ)": 0.78, "r²SCAN-D4": 0.82, "B2GP-PLYP-D3(BJ)": 0.63, "CCSD(T)": 0.71}, {"member": "ZrH4", "note": "It's within the check.", "ωB97M-V": 0.99, "PBE0-D3(BJ)": 0.95, "r²SCAN-D4": 0.97, "B2GP-PLYP-D3(BJ)": 0.87, "CCSD(T)": 0.94}], "agreement": {"margin": 0.05, "all methods": {"on_each_member's_sign": {"agree": 4, "disagree": 0}, "on_each_pair's_order": {"agree": 2, "disagree": 2, "too_close_to_tell": 2}}, "PBE0-D3(BJ) against ωB97M-V": {"on_each_member's_sign": {"agree": 4, "disagree": 0}, "on_each_pair's_order": {"agree": 3, "disagree": 0, "too_close_to_tell": 3}, "mean_difference": -0.0525, "mean_absolute_difference_as_percent_of_the_mean_size": 10.4, "mean_absolute_difference_in_changes_between_members_as_percent_of_their_mean_size": 71.4}, "r²SCAN-D4 against ωB97M-V": {"on_each_member's_sign": {"agree": 4, "disagree": 0}, "on_each_pair's_order": {"agree": 3, "disagree": 0, "too_close_to_tell": 3}, "mean_difference": -0.035, "mean_absolute_difference_as_percent_of_the_mean_size": 10.7, "mean_absolute_difference_in_changes_between_members_as_percent_of_their_mean_size": 87.9}, "B2GP-PLYP-D3(BJ) against ωB97M-V": {"on_each_member's_sign": {"agree": 4, "disagree": 0}, "on_each_pair's_order": {"agree": 4, "disagree": 0, "too_close_to_tell": 2}, "mean_difference": -0.1, "mean_absolute_difference_as_percent_of_the_mean_size": 12.6, "mean_absolute_difference_in_changes_between_members_as_percent_of_their_mean_size": 19.8}, "CCSD(T) against ωB97M-V": {"on_each_member's_sign": {"agree": 4, "disagree": 0}, "on_each_pair's_order": {"agree": 3, "disagree": 0, "too_close_to_tell": 3}, "mean_difference": 0.07, "mean_absolute_difference_as_percent_of_the_mean_size": 12.6, "mean_absolute_difference_in_changes_between_members_as_percent_of_their_mean_size": 94.5}}}, {"quantity": "the peak of the total cross section for ionisation by electrons, in Å²", "methods_and_checks": ["The binary-encounter-Bethe (BEB) model, on PySCF's Hartree–Fock orbitals with its threshold moved to DFT's ionisation energy, or on G₀W₀'s levels from ωB97X-D3(BJ). Both have core potentials beyond Ne. On 1 measured peak cross section of a transition metal's compound, BEB on Hartree–Fock's levels is off by 0.30 Å² (2.0%), but that is too few to judge."], "members": [{"member": "ZrH", "note": "The doublet of ZrH lies too close to its quartet to be sure of its spin.", "BEB on Hartree–Fock's levels": 7.34, "BEB on G₀W₀'s levels": 8.27}, {"member": "ZrH2", "BEB on Hartree–Fock's levels": 7.0, "BEB on G₀W₀'s levels": 7.71}, {"member": "ZrH3", "BEB on Hartree–Fock's levels": 6.81, "BEB on G₀W₀'s levels": 7.32}, {"member": "ZrH4", "BEB on Hartree–Fock's levels": 7.1, "BEB on G₀W₀'s levels": 7.16}], "agreement": {"BEB on G₀W₀'s levels against BEB on Hartree–Fock's levels": {"on_each_member's_sign": {"agree": 4, "disagree": 0}, "on_each_pair's_order": {"agree": 4, "disagree": 2}, "mean_difference": 0.553, "mean_absolute_difference_as_percent_of_the_mean_size": 7.8, "mean_absolute_difference_in_changes_between_members_as_percent_of_their_mean_size": 166.3}}}, {"quantity": "the mean static electronic polarisability, in Å³", "methods_and_checks": ["ωB97M-V without its VV10 term, in PySCF, with all electrons in x2c-TZVPPall and diffuse functions. The polarisability is the electronic part alone, from the dipole in small static fields. The check that follows covers only the members that are marked as within it. On 16 measured polarisabilities (of hydrides, halides, three metallocenes and OsO4), ωB97M-V is off by a mean of 0.31 Å³ (3.6%), which passes the limit of 6% that was set beforehand, as do its trends."], "members": [{"member": "ZrH", "note": "The doublet of ZrH lies too close to its quartet to be sure of its spin.", "ωB97M-V": 17.3}, {"member": "ZrH2", "ωB97M-V": 12.6}, {"member": "ZrH3", "ωB97M-V": 9.11}, {"member": "ZrH4", "ωB97M-V": 7.71}]}]}